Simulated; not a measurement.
{"film": "amorphous In–Ga–Zn oxide (In:Ga:Zn = 1:1:2)", "defect": "an oxygen vacancy", "method": "Plane-wave PAW DFT in VASP 6.6.1, with the potentials In_d, Ga_d_GW, Zn, O and H, at 450 eV, in a periodic amorphous cell of about 72 metal atoms, made self-consistent at the one k-point (¼, ¼, ¼). Each run begins with a rough one in PBEsol, which in a charged cell gives a BRMIX warning, as it starts from neutral atoms. Every run is a single point at a structure that r²SCAN relaxed in our DFT code, in a cell that a learned potential had quenched. A defect's structure is a minimum from a search about one site. It needn't be the lowest there, nor its charge the stable one. The cell has one defect for about 100 O, and a uniform background cancels any charge. Its O are matched to the perfect film's by the least movement, which also names any vacant site, and a distance from the defect is from the nearest of that site and its H. The O K edge is the absorption of X-rays by one O's 1s electron, in the dipole approximation, as the mean of three polarisations. The cell is made self-consistent, without spin, with a whole 1s electron or half of one taken from that O and from the cell, in the meta-GGA r²SCAN or LAK. With that density held, the empty levels are found at four special k-points. A line's energy is its level, plus the cost in total energy of the whole hole in the same functional, plus one constant for each method, which puts crystalline ZnO's highest peak at 537.6 eV, the median of seven published spectra, which span 1.1 eV. Lines are Gaussians, 1 eV wide at half height, and there are no vibrations or excitations of a second electron. Everything is for 528 to 548 eV. The edge is where the cross-section first reaches 0.25 Mb, the mean energy is weighted by it, and a peak is a maximum that stands out by 3% of the highest. An initial-state shift is the depth of r²SCAN's 1s level with no hole, less the mean in the perfect cell. For that, the levels of the half of the atoms that lie furthest from the defect are aligned with the perfect cell's. The O is the hydroxyl's, or at a vacancy the one within 4 Å whose level the vacancy changes most, up or down. It's compared with the O at the same site of the perfect film. A film's spectrum would be the mean over all its O. The initial-state shifts aren't corrected for the charged defect's periodic images or background. In, Ga and Zn count as bonded to O within 2.65, 2.35 and 2.5 Å, and to H within 2.45, 2.2 and 2.25, and H to O within 1.3.", "film's_making": "The film is modelled by 8 cubic, periodic and stoichiometric cells of 162 atoms, with no surface and no hydrogen of their own. A learned potential cooled each from a melt, at 30 K/ps from 1,900 to 700 K, at no pressure. Most compositions were cooled more slowly, but those like this one then tend to crystallise. r²SCAN relaxed the cells to zero pressure, though a cube keeps a shear stress of about 1 GPa, and aged them: it put a vacancy (neutral, and +2) or a proton at each O, or a hydride beside each metal atom, relaxed, undid that and relaxed again, and kept any form that was over 0.04 eV lower with no O–O or metal–metal bond. A wider search can still find lower ones. A sputtered or ALD film isn't made so, and its structure may differ.", "known_errors": "At three sites in r²SCAN with a whole hole, a 3×3×3 mesh in place of the four k-points changed the cross-section by 1% on average, and moved the edge and peaks by at most 0.1 eV, though a faint peak can come or go. No larger cell was tried, and no second code has repeated a spectrum.", "lab_check": "Six measured peaks of crystalline β-Ga₂O₃, In₂O₃ and Mg(OH)₂ were compared with our nearest ones. On the scale that we had fixed beforehand, from the highest peaks of ZnO and MgO, r²SCAN's with a whole hole were 1.0 eV off on average, or 30% of the peaks' spacing, which misses our bar of 15%. That matched different peaks of MgO, so after seeing the spectra we set the scale here on ZnO alone. On it the miss is 0.5 eV (15%) with a whole hole in either functional, which is no fresh test. Half a hole does as well on the oxides, but gives no separate first peak in the hydroxide. The heights weren't checked, and we found no measured spectrum of a film like these or of a defect.", "series": "O K edges: oxygen vacancies in amorphous In–Ga–Zn oxide (In:Ga:Zn = 1:1:2)", "cell": {"name": "cell 4, site 107", "atoms_with_no_defect": "In18 Ga18 Zn36 O90", "side_Å": 12.73, "film's_density_g/cm³": 5.67}, "charge": "+2", "metals_about_the_vacant_site_in_the_perfect_film": "In2Zn2", "atoms_within_4_Å_of_the_defect_or_described_below,_by_their_numbers_in_this_cell,_xyz_in_Å": "the vacant site: 0.00 0.00 0.00; In 13: -0.79 0.20 -1.82; O 143: 0.10 -1.54 -1.30; O 111: -0.68 2.00 0.42; Zn 43: 1.14 1.91 0.92; O 73: 2.38 0.50 0.12; In 16: 1.99 -1.50 -0.44; O 131: 1.07 -2.70 1.09; Zn 62: -1.36 1.72 2.30; O 93: -2.93 -0.42 -1.23; O 95: 0.72 1.53 -2.77; Zn 64: -3.10 -0.64 0.78; O 88: -2.28 -2.33 1.00; Ga 23: -0.69 -3.06 1.47; O 105: -0.38 0.51 3.42; O 114: -1.99 1.90 -2.20; O 92: -3.10 0.92 1.86; O 86: 2.16 1.62 2.57; O 147: 2.84 -0.86 -2.38; In 11: -1.61 3.44 -0.89; Zn 38: 3.47 0.42 1.77; O 142: 2.27 3.20 -0.32", "about_this_form": ["The film doesn't go back once this defect is undone, so its changes include a lasting rearrangement."], "O": "atom 142", "is": "the most changed O within 4 Å", "neighbours_(and_how_many_O_each_metal_has)": "Ga at 1.87 Å (4 O), Zn at 1.96 Å (4 O), Zn at 1.99 Å (4 O), Zn at 2.12 Å (4 O)", "from_the_defect_Å": 3.94, "in_the_perfect_film": "Ga at 1.80 Å (4 O), Zn at 1.91 Å (4 O), Zn at 1.95 Å (4 O)", "moved_from_there_Å": 0.46, "initial-state_shift_in_r²SCAN_eV": 0.88, "of_which_the_change_from_the_perfect_film_eV": 0.95, "absorption_in_the_perfect_film": {"cross-section_in_Mb_at_every_0.5_eV_from_528_eV": {"r²SCAN, whole hole": "0.00 0.00 0.00 0.00 0.00 0.00 0.02 0.07 0.17 0.32 0.52 0.73 0.93 1.05 0.99 0.97 0.99 1.00 0.97 0.79 0.60 0.53 0.53 0.52 0.51 0.53 0.53 0.46 0.41 0.42 0.43 0.41 0.38 0.35 0.35 0.34 0.33 0.33 0.32 0.31 0.32", "r²SCAN, half a hole": "0.00 0.00 0.00 0.00 0.00 0.02 0.05 0.10 0.18 0.30 0.43 0.57 0.80 0.92 0.95 1.06 1.14 1.20 1.14 0.99 0.84 0.76 0.68 0.66 0.67 0.71 0.65 0.57 0.56 0.56 0.54 0.48 0.44 0.44 0.42 0.40 0.40 0.38 0.35 0.34 0.37", "LAK, whole hole": "0.00 0.00 0.00 0.00 0.00 0.01 0.03 0.08 0.19 0.35 0.55 0.74 0.92 1.02 0.97 0.97 0.99 0.96 0.91 0.73 0.55 0.50 0.52 0.50 0.49 0.50 0.52 0.46 0.41 0.40 0.41 0.40 0.36 0.34 0.34 0.33 0.32 0.32 0.32 0.30 0.31"}, "peaks_in_eV_(and_Mb)": {"r²SCAN, whole hole": "534.5 (1.05), 536.6 (1.00)", "r²SCAN, half a hole": "536.5 (1.20), 540.5 (0.71)", "LAK, whole hole": "534.5 (1.02), 540.9 (0.52)"}, "edge_eV": {"r²SCAN, whole hole": 532.28, "r²SCAN, half a hole": 532.3, "LAK, whole hole": 532.2}, "mean_energy_eV": {"r²SCAN, whole hole": 538.59, "r²SCAN, half a hole": 538.92, "LAK, whole hole": 538.52}}, "absorption_with_the_defect": {"cross-section_in_Mb_at_every_0.5_eV_from_528_eV": {"r²SCAN, whole hole": "0.00 0.00 0.00 0.00 0.00 0.00 0.00 0.01 0.06 0.19 0.45 0.76 0.98 1.07 1.10 1.09 1.05 1.05 1.09 1.05 0.86 0.74 0.65 0.60 0.54 0.45 0.38 0.33 0.31 0.29 0.31 0.33 0.36 0.35 0.31 0.30 0.29 0.28 0.28 0.30 0.31", "r²SCAN, half a hole": "0.00 0.00 0.00 0.00 0.00 0.00 0.01 0.04 0.11 0.21 0.36 0.55 0.79 0.99 1.09 1.10 1.08 1.14 1.30 1.31 1.20 1.04 0.93 0.88 0.79 0.66 0.52 0.44 0.40 0.40 0.40 0.43 0.43 0.39 0.37 0.36 0.32 0.32 0.33 0.33 0.34", "LAK, whole hole": "0.00 0.00 0.00 0.00 0.00 0.00 0.00 0.02 0.08 0.26 0.55 0.80 0.92 0.98 1.06 1.09 1.06 1.03 1.04 0.97 0.79 0.68 0.62 0.59 0.53 0.43 0.37 0.33 0.31 0.30 0.31 0.33 0.35 0.33 0.29 0.29 0.28 0.27 0.27 0.30 0.31"}, "peaks_in_eV_(and_Mb)": {"r²SCAN, whole hole": "535.1 (1.10), 537.1 (1.10), 544.1 (0.36)", "r²SCAN, half a hole": "537.2 (1.34)", "LAK, whole hole": "535.3 (1.09), 544.0 (0.35)"}, "edge_eV": {"r²SCAN, whole hole": 532.63, "r²SCAN, half a hole": 532.64, "LAK, whole hole": 532.47}, "mean_energy_eV": {"r²SCAN, whole hole": 538.38, "r²SCAN, half a hole": 538.73, "LAK, whole hole": 538.31}}, "change_from_the_perfect_film_eV": {"edge": {"r²SCAN, whole hole": 0.35, "r²SCAN, half a hole": 0.34, "LAK, whole hole": 0.27}, "mean energy": {"r²SCAN, whole hole": -0.21, "r²SCAN, half a hole": -0.19, "LAK, whole hole": -0.21}}, "run_times": ["r²SCAN ground state, with core levels and field gradients, in VASP, 2 runs (161 to 162 atoms): 636 to 811 s each on 16 vCPUs (AMD EPYC, Intel Xeon).", "r²SCAN single point with a core hole, and its absorption at that density, in VASP, 2 runs (161 to 162 atoms): 1,776 to 2,863 s each on 16 vCPUs (AMD EPYC, Intel Xeon).", "r²SCAN single point with half a core hole, and its absorption at that density, in VASP, 2 runs (161 to 162 atoms): 1,632 to 1,643 s each on 16 vCPUs (AMD EPYC).", "LAK single point with a core hole, and its absorption at that density, in VASP, 2 runs (161 to 162 atoms): 2,050 to 2,171 s each on 16 vCPUs (AMD EPYC).", "LAK ground state, with core levels and field gradients, in VASP, 2 runs (161 to 162 atoms): 718 to 774 s each on 16 vCPUs (AMD EPYC)."]}